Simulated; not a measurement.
{"formula": "Cs5Br2Cl3", "space_group": "C2/m", "property": "band gap", "method": {"name": "HSE06, without phonons or spin–orbit coupling, but for the values that name the coupling", "program": "dft"}, "notes": ["The change that spin–orbit coupling makes to the gap is from HSE06 made self-consistent with it.", "Coordinates of k are in the reciprocal axes of the conventional cell."], "values": {"band_gap_eV": 5.73, "gap_type": "direct", "valence_top_at": "Γ", "conduction_bottom_at": "Γ", "least_direct_gap_eV": 5.73, "band_gap_with_spin_orbit_eV": 5.61, "least_direct_gap_with_spin_orbit_eV": 5.61}, "structure": {"cell": {"a": 17.973, "b": 4.757, "c": 12.779, "beta": 126.7}, "sites": [["Cs", "2a", 0, 0, 0], ["Cs", "4i", 0.0965, 0, 0.4153], ["Cs", "4i", 0.2905, 0, 0.196], ["Br", "4i", 0.333, 0, 0.7323], ["Cl", "2d", 0, 0.5, 0.5], ["Cl", "4i", 0.1142, 0, 0.8716]], "relaxed_in": "r²SCAN+rVV10", "starting_structure": "a calculated one from the Alexandria database"}, "ground_state": {"method": "r²SCAN+rVV10", "program": "dft", "energy_above_hull_meV_per_atom": 74, "band_gap_eV": 5.01, "magnetic_order": "none"}, "notes_on_the_results": {"notes": ["The valence bands are as high at the zone-boundary point k = (1, 0, 0), to within 0.01 eV."], "on_the_method": {"known_error": "In our tests on ten ionic halides to which it gave 4 to 6 eV, HSE06 was 1.1 to 2.6 eV narrower than the measured band gap."}}, "run_times": {"this_property": ["HSE06 single point with band energies, 2 runs (10 atoms, bands at 4 k-points): 18 s (16 k-points) and 21 s (24 k-points) on 16 vCPUs (Intel Xeon).", "r²SCAN+SOC single point with band energies (10 atoms, 24 k-points, with a search for the band edges over many further k-points): 12 s on 16 vCPUs (Intel Xeon).", "HSE06+SOC single point (10 atoms, 16 k-points): 57 s on 16 vCPUs (Intel Xeon).", "r²SCAN single point, 2 runs (10 atoms): 18 s (24 k-points) and 34 s (108 k-points) on 4 vCPUs (Intel Xeon).", "r²SCAN single point with band energies (10 atoms, 24 k-points, bands at 74 k-points): 11 s on 16 vCPUs (Intel Xeon).", "r²SCAN single point with band energies (10 atoms, 24 k-points, bands at 29 k-points): 18 s on 4 vCPUs (Intel Xeon).", "Together these used 36 vCPU-minutes."]}}